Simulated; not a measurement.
{"formula": "CsNaMgTe2", "space_group": "C2/m", "property": "spin–orbit splittings at the band edges", "method": {"name": "r²SCAN with spin–orbit coupling", "program": "dft", "known_error": "In our tests on 11 semiconductors with no atom heavier than tellurium, r²SCAN's split-off energies were typically 5% under the measured ones (in Carrier and Wei, arXiv:cond-mat/0403409), while its gaps are usually too narrow, and its spin splittings have had only one test against measurement (Sakano et al., arXiv:1205.3005)."}, "notes": ["The bands, and so the gap, were made self-consistent with spin–orbit coupling, with no atom moved.", "The crystal has an inversion, which with time reversal keeps every level twofold, so no band's spins are split.", "The remaining notes are on the crystal's structure and ground state.", "The gap in r²SCAN+rVV10 is typically 20 to 30% too narrow, by our tests.", "With spin–orbit coupling a gap in r²SCAN+rVV10 is usually too narrow, so it needn't be nearer the real one than the gap without."], "values": {"r²SCAN_gap_without_the_coupling_eV": 2.6, "r²SCAN_gap_with_the_coupling_eV": 2.45, "valence_top_at": "Γ", "conduction_bottom_at": "Γ", "valence_spin_splitting_meV": 0, "valence_spin_splitting_coefficient_α_eV_Å": 0, "conduction_spin_splitting_meV": 0, "conduction_spin_splitting_coefficient_α_eV_Å": 0}, "structure": {"cell": {"a": 15.895, "b": 4.766, "c": 11.834, "beta": 122.81}, "sites": [["Cs", "4i", 0.1708, 0, 0.1296], ["Na", "4i", 0.3483, 0, 0.5782], ["Mg", "4i", 0.0339, 0, 0.6761], ["Te", "4i", 0.157, 0, 0.5766], ["Te", "4i", 0.4437, 0, 0.1748]], "relaxed_in": "r²SCAN+rVV10", "starting_structure": "a calculated one from the Alexandria database"}, "ground_state": {"method": "r²SCAN+rVV10", "program": "dft", "energy_above_hull_meV_per_atom": 30, "magnetic_order": "none"}, "notes_on_the_results": {"notes": ["Without the coupling, neither edge is a threefold level that lies clear of the other bands, so no split-off energy is given."]}, "run_times": {"this_property": ["r²SCAN single point, 2 runs (10 atoms): 12 s (30 k-points) and 21 s (108 k-points) on 4 vCPUs (Intel Xeon).", "r²SCAN single point with band energies (10 atoms, 30 k-points, bands at 63 k-points): 9 s on 16 vCPUs (Intel Xeon).", "r²SCAN single point with band energies, 2 runs (10 atoms, 30 k-points): 13 s (bands at 10 k-points) and 18 s (bands at 15 k-points) on 4 vCPUs (Intel Xeon).", "r²SCAN+SOC single point with band energies (10 atoms, 30 k-points, with a search for the band edges over many further k-points): 23 s on 16 vCPUs (Intel Xeon).", "Together these used 13 vCPU-minutes."]}}